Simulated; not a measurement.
{"formula": "Se2S", "space_group": "P2_1", "property": "band gap under pressure", "method": {"name": "r²SCAN+rVV10, from cells of slightly less and more volume with the shape and atoms relaxed, at 0 K", "program": "dft", "known_error": "In our tests of r²SCAN on nine mostly stiff crystals without moments, the gap's dE/d ln V was on average 1.0 eV from the measured one and its dE/dP 7 meV per GPa, though a soft crystal's error per GPa can be many times that."}, "notes": ["Its molecules, chains or layers are only weakly bound to one another, so the modulus, and any slope per GPa, is rough.", "The remaining notes are on the crystal's structure and ground state.", "The gap in r²SCAN+rVV10 is typically 20 to 30% too narrow, by our tests."], "caution": "The crystal's structure or ground state is in some doubt; see the notes after the results.", "structure": {"cell": {"a": 4.089, "b": 8.247, "c": 4.764, "beta": 89.32}, "sites": [["Se", "2a", -0.0172, 0, 0.4269], ["Se", "2a", 0.3748, 0.6044, 0.2187], ["S", "2a", -0.0367, 0.197, 0.1092]], "relaxed_in": "r²SCAN+rVV10", "starting_structure": "a calculated one from the Alexandria database"}, "values": {"gap_slope_with_pressure_meV_per_GPa": -137, "gap_slope_with_log_volume_eV": 1.74, "least_direct_gap_slope_with_log_volume_eV": 1.74, "hydrostatic_bulk_modulus_GPa": 12.7}, "ground_state": {"method": "r²SCAN+rVV10", "program": "dft", "energy_above_hull_meV_per_atom": 41, "band_gap_eV": 1.63, "magnetic_order": "none"}, "notes_on_the_results": {"notes": ["With 2% less and more volume (steps of 0.02 in ln V), and the shape and atoms relaxed, the pressure changes by +0.27 and −0.23 GPa, which is a bulk modulus of 12.7 GPa. Each 1% of volume changes a by 0.52%, b by 0.46% and c by 0.02%, and the angles too.", "The r²SCAN+rVV10 gap changes by −35 meV when squeezed and by +35 meV when stretched, so dE/d ln V is 1.74 eV and dE/dP is −136.7 meV per GPa.", "The gap stays direct, so the least direct gap has nearly the same slope.", "The remaining notes are on the crystal's structure and ground state.", "Another structure of this formula, one built by analogy with a form of TeSe₂, in space group C2, lies 6 meV per atom below the crystal."]}, "run_times": {"this_property": ["r²SCAN+rVV10 relaxation in a fixed cell, 7 runs (6 atoms, 240 k-points): from 9 s (1 step) to 38 s (7 steps) on 16 vCPUs (AMD EPYC), summing to 2.3 min.", "r²SCAN+rVV10 single point with band energies, 3 runs (6 atoms, 60 k-points, bands at 75 k-points): 14 to 17 s each on 4 vCPUs (AMD EPYC), summing to 45 s.", "Together these used 40 vCPU-minutes."]}}